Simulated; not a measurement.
{"formula": "Hf3Zn2Al4", "space_group": "C2/m", "property": "optical response and colour of a metal", "method": {"name": "r²SCAN", "program": "dft", "known_error": "In our tests on 21 metals, its reflectance near 633 nm missed the measured one by 4 percentage points in the median, but by 19 to 28 in copper, TiN and AuAl₂, and in an earlier test by 38 in VN."}, "notes": ["The spectrum is that of independent particles, without local fields or spin–orbit coupling. The free electrons' damping isn't calculated, but taken as 0.1 eV. The transitions between bands are smeared by 0.1 eV, and their lifetimes, which would smooth peaks and dips, are left out.", "A reflectance is a flat surface's at normal incidence, and the colour is that of its mirror reflection in daylight. They and ε are means over polarisations. The film is free-standing and has that mean ε, and the sunlight is AM1.5G. The sphere is far smaller than the wavelength, and a value for a range is a mean over photon energy. The dip is the lowest clear local minimum from 390 to 750 nm, and its place is only rough.", "The lowest plasmon is taken as the first energy at which ε₁ rises through zero with an ε₂ under 2, or under 5 if that zero is sharp. The strongest peak of energy loss can lie far higher. Over 8 eV ε₁ often grazes zero, so the plasmon can be many eV wide, and another zero could have counted. Its energy hasn't been tested against measurement."], "values": {"unscreened_plasma_energy_of_free_electrons_eV": 4.07, "least_unscreened_plasma_energy_over_polarisations_eV": 2.6, "polarisation_of_plasmon_and_onset": "in the direction in which the crystal conducts best", "lowest_plasmon_eV": 16.49, "interband_onset_eV": null, "reflectance_percent": {"450 nm": 47, "550 nm": 47, "633 nm": 49, "650 nm": 50}, "permittivity_at_633_nm": {"ε1": 5.4, "ε2": 19}, "dip_in_reflectance": {"wavelength_nm": 510, "reflectance_percent": 46}, "interband_ε2": {"0.5 eV": 28, "0.75 eV": 23, "1 eV": 22, "1.25 eV": 21, "1.5 eV": 20, "2 eV": 18, "3 eV": 20, "5 eV": 12}, "colour_CIELAB": {"L*": 74, "a*": 2, "b*": 0, "C*": 2}, "sunlight_absorbed_by_an_opaque_piece_percent": 47, "daylight_through_a_10_nm_film_percent": 26, "width_of_hyperbolic_range_eV": 0.0, "absorption_of_a_small_sphere_in_water_um2_per_um3": {"400 to 700 nm": 11, "700 to 1350 nm": 5.6}, "mean_interband_ε2_from_800_to_2500_nm": 22}, "structure": {"cell": {"a": 9.786, "b": 4.345, "c": 8.149, "beta": 117.66}, "sites": [["Hf", "2a", 0, 0, 0], ["Hf", "4i", 0.3352, 0, 0.3325], ["Zn", "4i", 0.3859, 0, 0.7183], ["Al", "4i", 0.0582, 0, 0.388], ["Al", "4i", 0.2784, 0, 0.9405]], "relaxed_in": "r²SCAN", "starting_structure": "a calculated one from the Alexandria database"}, "ground_state": {"method": "r²SCAN", "program": "dft", "energy_above_hull_meV_per_atom": 54, "magnetic_order": "none"}, "notes_on_the_results": {"notes": ["The free electrons' plasma energy is 4.07 eV (6.0 at 50° from a, 2.7 along b and 2.6 at 22° from c). The plasmon is given for light polarised in the direction in which the crystal conducts best. That polarisation's ε₁ first rises through zero at 1.42 eV, but with an ε₂ of 15 that is too damped to count as a plasmon. The lowest zero that is sharp, or has little loss, is the plasmon at 16.49 eV.", "Up to 8 eV, the mean ε₂ of the transitions between bands has a local peak of 20 at 3.2 eV. For light polarised in the direction in which the crystal conducts best, the ε₂ of the transitions between bands is already over 1 at 0.3 eV, the lowest energy that is looked at, so no onset is given. A clear window, in which it stays under 1 just above the plasmon, is looked for only where the plasmon lies under 5 eV.", "At 633 nm, depending on the polarisation, the reflectance runs from 48 to 51%, a contrast of 4 points by the unrounded values.", "The absorption of a small sphere of it in water has no strong, clear peak between 0.5 and 5 eV, but rises to 43 μm² per μm³ by 5 eV. The sphere's plasmon needs ε₁ near −3.5 and a small ε₂.", "From 0.48 eV to 1.41 eV, ε₁ is negative for one polarisation and positive for another, and that is the widest of several such stretches. But to count as hyperbolic it has to be larger in size than ε₂ in both, and no such range is 0.05 eV wide. Within that stretch it comes nearest at 0.80 eV, where ε is −49 + 16i at 50° from a and 15 + 31i along b."]}, "run_times": {"this_property": ["r²SCAN single point with independent-particle optics (9 atoms, 400 k-points, 200-point k-mesh for the optics, 119 bands, k·p interpolation between the k-points): 1.9 min on 4 vCPUs (AMD EPYC)."]}}